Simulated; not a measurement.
{"material": "amorphous SiO₂/largely crystalline HfO₂ with an oxide layer of 50% Al and 50% Ti, at 3.6×10¹⁴ cations/cm²", "family": "thinner and thicker dipole layers between amorphous silica and largely crystalline hafnia", "design": {"dopant": "Al", "codopant": "Ti", "share": 50, "cations": 4}, "added_cations_1e14_per_cm2": {"Al": 1.81, "Ti": 1.81}, "method": "Learned potentials made this structure. NEP89 quenched the two films, and PET-MAD relaxed them, and then, with every mass set to 25 u, melted the middle of the stack at 5000 K, held it at 3200 K for 4.5 ps, cooled it to 1400 K in 9 ps and then to 100 K, and relaxed it. r²SCAN at 500 eV (PAW, Γ point, dipole correction) then relaxed it for up to 12 steps, towards 0.12 eV/Å. Atoms tagged 0 stayed where the potentials put them, and those tagged 2 moved as one body. The undoped stacks' and crystalline oxides' values were calculated beforehand in the DFT code, with the same PAW files. A threshold shift is the vacuum step of a blank, which is the same stack with a layer of HfO₂, less this stack's. The blank's layer has as many cations as this one. What HSE06 adds to the blank is taken from a blank with eight. No cell was tested for whether bonds still join the silica to the hafnia.", "check_against_measurements": "At this dose the method failed its check. With La, Al and Y, mean shifts from the blank were 0.165 V off, where predicting no shift gives 0.166, though the three came out in the measured order. From the stack with no layer, which wasn't the check's zero, they were 0.05 V off. The measured values were interpolated or scaled from other doses, and the other elements and quantities are unchecked at this one. Measured with Al alone, in other stacks: +40 mV for each 10¹⁴/cm² (Suarez-Segovia et al., IEEE Electron Device Letters), and +0.12 V for 0.56 nm of its oxide (Zheng et al., IEEE Transactions on Electron Devices, 2022). Measured with Ti alone, in other stacks: about +0.25 V for 1 nm of its oxide (Maeng et al., Applied Physics Letters 96, 082905, 2010).", "limits": "There is no silicon channel, gate metal or fixed charge, and the layer was put at the interface by hand. The potentials have no explicit long-range electrostatics. PET-MAD's energies favour large dipoles more than r²SCAN's do, so it probably exaggerates differences between layers. The slab's free faces can set its gap. The melt's height is fixed by an assumed volume for each oxide, which the added thickness mostly repeats.", "note": "This is one small glass. Its step scatters from glass to glass by 0.6 to 1.2 V, depending on the layer, so only the mean of many is a prediction. A state's shares are as the DFT code divides it among the atoms, and another division would give other shares.", "zero_of_the_shifts": "The blank only adds HfO₂ to HfO₂, which should shift nothing, yet its vacuum step lies 0.21 ± 0.05 V from that of the stack with no layer, for an unknown cause. So the zero of these shifts is unsure by about that much, and those from the blank were mostly more negative than the measured ones.", "threshold_shift_of_all_cells_V": {"mean": 0.027, "standard_error": 0.071, "cells": 127, "mean_from_the_stack_with_no_layer": 0.244}, "r2SCAN": {"vacuum_step_hafnia_less_silica_eV": -1.992, "slab_gap_eV": 3.247, "highest_filled_state_shares": {"O": 0.94, "Si": 0.03, "Hf": 0.01, "Al": 0.01, "Ti": 0.02}, "lowest_empty_state_shares": {"O": 0.21, "Si": 0.0, "Hf": 0.06, "Al": 0.01, "Ti": 0.73}, "threshold_shift_V": 0.11, "largest_force_left_eV_per_angstrom": 0.065, "dopants": {"Al": {"effective_coordination_number": 3.83, "oxygen_bond_angstrom": 1.772, "share_of_its_oxygens_on_Si": 0.29, "share_of_its_oxygens_on_Hf": 0.57}, "Ti": {"effective_coordination_number": 4.38, "oxygen_bond_angstrom": 1.87, "share_of_its_oxygens_on_Si": 0.1, "share_of_its_oxygens_on_Hf": 0.7}}, "Si_O_Si_bridges": 43, "oxygens_on_one_Si": 10, "O_O_bonds": 0}, "structure_from_the_learned_potentials": {"cell_angstrom": [10.5, 10.5, 28.0], "elements": "O O Si O O O O Si O O O Si O O O Si O Si Si O O O O O O O Si O Si Si O O O Si O O Si O Si O Si O O O O Si O O Si O Si O O O O Si O O Si O O Si Si O O Si Si O Si Si O O O Hf O Hf O Hf Hf Hf Hf Hf O O O O O Hf O O O O O O O Hf O Hf O Hf O Hf O O Hf O Hf O Hf O O O Hf O O O O Hf O O O O O Hf O Hf Hf O O O Hf O Hf O O O O Hf O Hf O O O O Al O Ti Al O O O Ti O O O", "tags": "01110110011110011111010011011001010100000110011000001100011110110000110111122212122222121112121122212221112212111122212212121121121111112222212111111111111", "positions_angstrom": [[8.967, 6.445, 8.487], [5.7, 3.949, 13.529], [8.589, 1.668, 12.044], [4.945, 6.934, 9.929], [9.405, 0.626, 8.373], [6.47, 9.93, 14.057], [9.455, 4.697, 10.626], [9.169, 3.607, 6.618], [5.308, 5.463, 5.659], [4.656, 1.026, 16.916], [5.036, 10.454, 11.852], [4.997, 10.224, 13.451], [1.674, 9.638, 12.468], [7.286, 8.563, 8.25], [1.901, 3.538, 7.9], [7.523, 0.457, 14.704], [10.012, 2.385, 11.89], [2.012, 4.351, 9.324], [9.604, 10.458, 9.817], [2.757, 9.513, 9.99], [4.008, 9.13, 7.739], [3.607, 4.714, 9.465], [6.119, 5.39, 8.092], [0.86, 5.498, 9.16], [8.499, 0.499, 10.903], [2.836, 1.215, 11.258], [3.455, 10.267, 8.735], [5.927, 4.998, 11.199], [1.903, 10.386, 11.082], [6.698, 5.622, 6.54], [3.082, 10.198, 5.577], [0.536, 0.336, 10.393], [2.336, 0.606, 7.911], [0.043, 3.888, 11.561], [7.866, 4.524, 6.193], [8.486, 1.046, 13.568], [9.377, 0.523, 6.746], [7.292, 7.122, 6.184], [1.704, 3.716, 6.297], [3.676, 7.601, 5.444], [1.979, 0.696, 6.316], [7.446, 2.792, 11.886], [6.057, 7.452, 12.349], [3.804, 6.419, 7.624], [4.608, 0.813, 9.258], [4.929, 1.774, 15.518], [5.009, 2.583, 11.244], [8.884, 2.026, 6.293], [8.414, 7.812, 9.161], [9.402, 3.874, 8.203], [4.685, 5.792, 8.815], [0.396, 0.261, 6.168], [0.1, 4.635, 12.965], [2.528, 9.459, 16.567], [2.661, 4.949, 5.734], [9.754, 5.168, 9.108], [0.123, 4.007, 5.935], [9.578, 8.87, 9.508], [6.035, 3.579, 11.985], [3.763, 6.279, 12.237], [8.589, 8.233, 13.192], [7.172, 8.71, 6.616], [7.707, 7.242, 12.281], [1.452, 3.68, 10.714], [8.358, 9.813, 6.247], [4.127, 9.036, 6.123], [3.829, 6.07, 6.041], [2.122, 2.226, 5.74], [5.159, 6.433, 11.447], [4.415, 1.154, 10.885], [5.762, 9.239, 5.95], [7.945, 7.331, 10.667], [0.517, 4.437, 18.933], [9.418, 6.071, 18.488], [7.84, 5.808, 13.079], [3.888, 9.429, 21.022], [0.386, 5.548, 22.501], [2.135, 1.592, 22.125], [6.786, 5.206, 14.644], [7.383, 4.185, 21.032], [7.052, 7.761, 17.449], [2.136, 6.845, 22.13], [9.126, 5.595, 20.55], [7.388, 7.993, 22.556], [9.124, 0.344, 20.538], [0.386, 7.991, 22.552], [5.441, 8.937, 17.034], [0.385, 4.182, 21.027], [7.338, 9.448, 18.82], [3.834, 9.854, 18.966], [7.23, 1.416, 18.076], [5.638, 8.315, 20.741], [9.003, 8.109, 17.308], [2.134, 5.594, 20.546], [9.997, 6.186, 15.29], [1.839, 9.83, 14.422], [7.383, 2.74, 22.554], [7.385, 9.431, 21.022], [9.132, 3.069, 20.738], [7.878, 2.973, 16.816], [9.135, 8.315, 20.738], [0.384, 9.43, 21.023], [7.38, 0.298, 22.496], [0.285, 9.944, 18.726], [9.221, 7.926, 15.089], [0.637, 7.053, 18.472], [9.131, 1.594, 22.124], [5.634, 3.068, 20.74], [2.099, 0.072, 18.227], [5.637, 5.597, 20.548], [1.915, 1.236, 14.685], [6.636, 1.748, 15.389], [5.636, 0.082, 18.354], [6.25, 4.203, 16.665], [3.887, 0.295, 22.495], [2.137, 3.065, 20.735], [0.386, 2.738, 22.547], [8.967, 10.492, 17.942], [5.633, 0.345, 20.536], [3.886, 7.99, 22.552], [7.415, 6.282, 18.595], [2.136, 8.315, 20.738], [7.218, 7.033, 15.603], [5.637, 6.844, 22.134], [4.551, 1.166, 14.084], [4.279, 4.652, 16.991], [5.633, 1.591, 22.125], [0.131, 9.254, 15.079], [3.87, 4.372, 18.887], [0.377, 0.297, 22.494], [3.836, 8.033, 16.032], [2.53, 4.306, 13.934], [2.122, 5.82, 18.533], [9.629, 1.826, 17.328], [2.386, 7.288, 14.79], [9.114, 4.364, 17.494], [7.382, 5.548, 22.512], [9.134, 6.845, 22.134], [3.882, 2.737, 22.554], [3.886, 4.182, 21.028], [2.132, 0.342, 20.542], [2.14, 4.565, 16.945], [3.885, 5.547, 22.504], [3.72, 6.667, 17.538], [9.982, 4.6, 14.571], [1.744, 1.95, 17.767], [3.21, 5.906, 13.912], [2.156, 2.932, 14.928], [3.921, 3.05, 15.694], [3.995, 9.186, 14.192], [8.337, 3.909, 14.99], [0.541, 3.245, 17.383], [4.661, 5.973, 15.193], [0.481, 3.399, 15.507], [8.222, 10.223, 15.973]]}, "structure_after_r2SCAN": {"cell_angstrom": [10.5, 10.5, 28.0], "elements": "O O Si O O O O Si O O O Si O O O Si O Si Si O O O O O O O Si O Si Si O O O Si O O Si O Si O Si O O O O Si O O Si O Si O O O O Si O O Si O O Si Si O O Si Si O Si Si O O O Hf O Hf O Hf Hf Hf Hf Hf O O O O O Hf O O O O O O O Hf O Hf O Hf O Hf O O Hf O Hf O Hf O O O Hf O O O O Hf O O O O O Hf O Hf Hf O O O Hf O Hf O O O O Hf O Hf O O O O Al O Ti Al O O O Ti O O O", "tags": "01110110011110011111010011011001010100000110011000001100011110110000110111122212122222121112121122212221112212111122212212121121121111112222212111111111111", "positions_angstrom": [[8.967, 6.445, 8.487], [5.861, 3.91, 13.496], [8.673, 1.641, 11.991], [5.015, 6.936, 9.916], [9.405, 0.626, 8.373], [6.635, 9.891, 13.955], [9.48, 4.695, 10.628], [9.169, 3.607, 6.618], [5.308, 5.463, 5.659], [4.869, 1.033, 16.823], [5.167, 10.431, 11.76], [5.168, 10.197, 13.352], [1.705, 9.54, 12.449], [7.286, 8.563, 8.25], [1.901, 3.538, 7.9], [7.694, 0.396, 14.62], [10.07, 2.4, 11.856], [2.023, 4.362, 9.302], [9.655, 10.43, 9.791], [2.786, 9.481, 9.983], [4.008, 9.13, 7.739], [3.612, 4.731, 9.474], [6.119, 5.39, 8.092], [0.86, 5.498, 9.16], [8.558, 0.453, 10.887], [2.894, 1.14, 11.321], [3.455, 10.267, 8.735], [6.015, 4.976, 11.173], [1.94, 10.334, 11.085], [6.698, 5.622, 6.54], [3.082, 10.198, 5.577], [0.583, 0.305, 10.388], [2.336, 0.606, 7.911], [0.107, 3.892, 11.519], [7.866, 4.524, 6.193], [8.656, 1.014, 13.509], [9.377, 0.523, 6.746], [7.292, 7.122, 6.184], [1.704, 3.716, 6.297], [3.676, 7.601, 5.444], [1.979, 0.696, 6.316], [7.488, 2.713, 11.813], [6.17, 7.402, 12.379], [3.804, 6.419, 7.624], [4.608, 0.813, 9.258], [5.136, 1.763, 15.412], [5.018, 2.584, 11.246], [8.884, 2.026, 6.293], [8.414, 7.812, 9.161], [9.402, 3.874, 8.203], [4.685, 5.792, 8.815], [0.396, 0.261, 6.168], [0.259, 4.669, 12.898], [2.782, 9.456, 16.462], [2.661, 4.949, 5.734], [9.754, 5.168, 9.108], [0.123, 4.007, 5.935], [9.611, 8.846, 9.479], [6.107, 3.543, 11.938], [3.865, 6.298, 12.187], [8.736, 8.229, 13.155], [7.172, 8.71, 6.616], [7.826, 7.241, 12.27], [1.493, 3.646, 10.667], [8.358, 9.813, 6.247], [4.127, 9.036, 6.123], [3.829, 6.07, 6.041], [2.122, 2.226, 5.74], [5.276, 6.424, 11.418], [4.456, 1.14, 10.874], [5.762, 9.239, 5.95], [7.973, 7.344, 10.661], [0.788, 4.441, 18.786], [9.682, 6.072, 18.309], [8.023, 5.797, 13.02], [4.175, 9.45, 20.868], [0.674, 5.569, 22.348], [2.422, 1.613, 21.971], [6.967, 5.186, 14.56], [7.671, 4.206, 20.878], [7.274, 7.729, 17.386], [2.424, 6.866, 21.976], [9.414, 5.616, 20.396], [7.676, 8.014, 22.402], [9.411, 0.365, 20.384], [0.673, 8.011, 22.398], [5.691, 8.935, 16.908], [0.673, 4.203, 20.873], [7.606, 9.437, 18.686], [4.111, 9.849, 18.83], [7.509, 1.401, 17.965], [5.926, 8.335, 20.587], [9.225, 8.045, 17.219], [2.422, 5.615, 20.392], [10.2, 6.15, 15.296], [2.003, 9.788, 14.376], [7.671, 2.761, 22.4], [7.673, 9.452, 20.868], [9.42, 3.089, 20.584], [8.116, 2.948, 16.69], [9.422, 8.336, 20.584], [0.672, 9.451, 20.869], [7.668, 0.319, 22.342], [0.572, 9.956, 18.583], [9.419, 7.891, 15.03], [0.898, 7.062, 18.369], [9.419, 1.615, 21.97], [5.921, 3.089, 20.586], [2.383, 0.094, 18.098], [5.924, 5.618, 20.394], [2.117, 1.194, 14.598], [6.835, 1.706, 15.294], [5.906, 0.075, 18.211], [6.466, 4.153, 16.553], [4.175, 0.316, 22.341], [2.425, 3.086, 20.581], [0.673, 2.759, 22.393], [9.245, 10.489, 17.804], [5.92, 0.366, 20.382], [4.174, 8.01, 22.398], [7.682, 6.223, 18.482], [2.423, 8.336, 20.584], [7.421, 7.003, 15.539], [5.925, 6.865, 21.98], [4.749, 1.14, 13.993], [4.502, 4.642, 16.847], [5.921, 1.612, 21.971], [0.311, 9.237, 15.105], [4.129, 4.37, 18.743], [0.665, 0.318, 22.34], [4.085, 8.031, 15.917], [2.723, 4.265, 13.812], [2.38, 5.834, 18.388], [9.885, 1.79, 17.151], [2.567, 7.284, 14.761], [9.354, 4.308, 17.397], [7.67, 5.569, 22.358], [9.422, 6.866, 21.98], [4.17, 2.758, 22.4], [4.173, 4.202, 20.875], [2.42, 0.363, 20.388], [2.377, 4.586, 16.791], [4.173, 5.568, 22.35], [3.989, 6.674, 17.429], [10.181, 4.594, 14.506], [1.997, 1.965, 17.63], [3.345, 5.891, 13.848], [2.373, 2.889, 14.794], [4.116, 3.024, 15.578], [4.16, 9.16, 14.074], [8.545, 3.895, 14.886], [0.783, 3.242, 17.251], [4.862, 5.968, 15.075], [0.708, 3.383, 15.387], [8.395, 10.15, 15.878]]}, "run_times": ["melt and quench of 2 cells with the learned potential PET-MAD, 64 runs (155 atoms): 1,878 to 4,129 s each on 4 vCPUs (AMD EPYC, Intel Xeon).", "r²SCAN relaxation, 128 runs (155 atoms): 105 to 705 s each on 16 vCPUs (AMD EPYC, Intel Xeon).", "HSE06 single point, 4 runs (155 atoms): 358 to 824 s each on 16 vCPUs (AMD EPYC, Intel Xeon)."]}